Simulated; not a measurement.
{"series": "Mg in the voids of amorphous mononitrides", "what_changes": "the metal", "about": "These values are gathered from the members' own records, and the series may have further members that aren't given here. A pair of members is compared in the methods that have both. The methods disagree on it if two put it in opposite orders, each by more than any stated margin, and it's otherwise too close to tell if one is within that margin. Signs are counted likewise. A percentage is null where the mean size is within the margin. Agreement between methods doesn't show that they're right.", "quantities": [{"quantity": "the mean solution energy of an extra atom that was put into a void, against its element, in eV", "methods_and_checks": ["Plane-wave PAW DFT, on paths that a learned potential proposed, in cells of 100 to 120 atoms that learned potentials quenched. The other methods are single points on them, and PBEsol's and RPBE's are scaled to their own volumes. This missed its check. It rests on three loose measurements of Cu's activation energy, with a mark of 25% on average. The last probably includes the energy of solution, and our mean top over the element is 58% under it. We found no value that we could use for amorphous Ta–N, Ta–Si–N, Ti–Si–N, W–N or a carbide. In 32 scored cases in metallic glasses the same barrier was on average 53% off, and too low in all. So these single hops' barriers and rates shouldn't be taken for those of long-range diffusion. No solution energy was checked. Sites differ, so in nitrides and carbides a case's mean solution energy has a standard error of about 0.24 eV (34% of its typical size), and its mean barrier one of 0.23 eV (18%). In other hosts those are 0.16 eV (26%) and 0.18 eV (16%)."], "members": [{"member": "amorphous TiN", "note": "Its record has doubts on 1 of 4 places.", "r²SCAN": 0.22, "PBEsol": -0.08, "RPBE": 0.36}, {"member": "amorphous VN"}, {"member": "amorphous NbN", "note": "Its record has doubts on 3 of 6 places.", "PBEsol": 0.07, "RPBE": 0.28}, {"member": "amorphous MoN"}, {"member": "amorphous TaN", "note": "Its record has doubts on 2 of 6 places.", "r²SCAN": 0.36, "PBEsol": 0.11, "RPBE": 0.52}, {"member": "amorphous WN", "note": "Its record has doubts on 3 of 6 places.", "r²SCAN": -1.29, "PBEsol": -1.39, "RPBE": -0.89}]}, {"quantity": "the mean barrier of the lowest single hop that was found from where it came to rest, in eV", "methods_and_checks": ["Plane-wave PAW DFT, on paths that a learned potential proposed, in cells of 100 to 120 atoms that learned potentials quenched. The other methods are single points on them, and PBEsol's and RPBE's are scaled to their own volumes. This missed its check. It rests on three loose measurements of Cu's activation energy, with a mark of 25% on average. The last probably includes the energy of solution, and our mean top over the element is 58% under it. We found no value that we could use for amorphous Ta–N, Ta–Si–N, Ti–Si–N, W–N or a carbide. In 32 scored cases in metallic glasses the same barrier was on average 53% off, and too low in all. So these single hops' barriers and rates shouldn't be taken for those of long-range diffusion. No solution energy was checked. Sites differ, so in nitrides and carbides a case's mean solution energy has a standard error of about 0.24 eV (34% of its typical size), and its mean barrier one of 0.23 eV (18%). In other hosts those are 0.16 eV (26%) and 0.18 eV (16%)."], "members": [{"member": "amorphous TiN", "note": "Its record has doubts on 1 of 4 places.", "r²SCAN": 1.8, "PBEsol": 1.71, "RPBE": 1.61}, {"member": "amorphous VN"}, {"member": "amorphous NbN", "note": "Its record has doubts on 3 of 6 places.", "r²SCAN": 1.51, "PBEsol": 1.36, "RPBE": 1.37}, {"member": "amorphous MoN", "note": "In 1 of 6 places it took a host atom's site. Its record has doubts on 1 of 6 places.", "r²SCAN": 1.56, "PBEsol": 1.58, "RPBE": 1.38}, {"member": "amorphous TaN", "note": "Its record has doubts on 2 of 6 places.", "r²SCAN": 1.69, "PBEsol": 1.68, "RPBE": 1.52}, {"member": "amorphous WN", "note": "Its record has doubts on 3 of 6 places.", "r²SCAN": 1.76, "PBEsol": 1.7, "RPBE": 1.64}]}, {"quantity": "the mean energy at that hop's top, against the guest's element, in eV", "methods_and_checks": ["Plane-wave PAW DFT, on paths that a learned potential proposed, in cells of 100 to 120 atoms that learned potentials quenched. The other methods are single points on them, and PBEsol's and RPBE's are scaled to their own volumes. This missed its check. It rests on three loose measurements of Cu's activation energy, with a mark of 25% on average. The last probably includes the energy of solution, and our mean top over the element is 58% under it. We found no value that we could use for amorphous Ta–N, Ta–Si–N, Ti–Si–N, W–N or a carbide. In 32 scored cases in metallic glasses the same barrier was on average 53% off, and too low in all. So these single hops' barriers and rates shouldn't be taken for those of long-range diffusion. No solution energy was checked. Sites differ, so in nitrides and carbides a case's mean solution energy has a standard error of about 0.24 eV (34% of its typical size), and its mean barrier one of 0.23 eV (18%). In other hosts those are 0.16 eV (26%) and 0.18 eV (16%)."], "members": [{"member": "amorphous TiN", "note": "Its record has doubts on 1 of 4 places.", "r²SCAN": 2.02, "PBEsol": 1.63, "RPBE": 1.97}, {"member": "amorphous VN"}, {"member": "amorphous NbN", "note": "Its record has doubts on 3 of 6 places.", "r²SCAN": 1.6, "PBEsol": 1.43, "RPBE": 1.65}, {"member": "amorphous MoN"}, {"member": "amorphous TaN", "note": "Its record has doubts on 2 of 6 places.", "r²SCAN": 2.05, "PBEsol": 1.79, "RPBE": 2.04}, {"member": "amorphous WN", "note": "Its record has doubts on 3 of 6 places.", "r²SCAN": 0.47, "PBEsol": 0.31, "RPBE": 0.75}]}]}